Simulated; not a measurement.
{"property": "adsorption energy", "adsorbate": "HfCl4", "adsorbate_name": "hafnium tetrachloride", "adsorbate_formula": "Cl4Hf", "surface": "Ir(111), with a quarter layer of O in fcc hollows (2×2)", "series": ["Adsorption of compounds of Hf on Ir(111), with a quarter layer of O in fcc hollows (2×2), changing the ligands", "Adsorption of the compounds MCl4 on Ir(111), with a quarter layer of O in fcc hollows (2×2), changing the central atom M", "Adsorption of HfCl4 on metals with adsorbed O, changing the metal, with its usual cover of O"], "definition": "The energy of the slab with one adsorbate, less those of the relaxed clean slab and the free adsorbate, so that a negative one means binding. It has no zero-point, thermal or spin–orbit term.", "method": "Plane-wave PAW DFT, with a dipole correction and Gaussian smearing of 0.2 eV, extrapolated to none. r²SCAN+rVV10 relaxed the slabs at a cutoff of 570 eV with a shifted 2×2 mesh, and their energies are single points with a shifted 3×3 mesh. rev-vdW-DF2 and vdW-DF2 each relaxed the lowest structure and its references again, with no search of its own (so a looser form may be lower in it) and with the slab scaled to its own lattice, at 510 eV (570 for vdW-DF2). The free adsorbate is in a box, at Γ with 0.01 eV of smearing. The DFT code's cutoffs are the middle of a smooth edge, and its single points have its search for lower electronic states. The slab's runs have no spin.", "slab": "The slab was cut from the bulk crystal, with 4 atomic layers. The lowest 2 are held at the bulk's places. Its cell has 64 Ir and 4 O, and one adsorbate on one side, which is 0.98 per nm².", "search": "The learned potential PET-MAD with D3 and another learned potential proposed poses from 208 starts and 48 further moves. DFT took a few steps in 10 trials, and went on to relax 3. The search was for the whole molecule, and didn't look for its reactions, whose products may lie much lower. Starts were put in contact, so a barrier may lie between the gas and a structure here.", "known_errors": "This sort of face wasn't checked against measurements. On others r²SCAN+rVV10 mostly bound small adsorbates too strongly, with mean errors of 23% for atoms, radicals and CO on bare metals, 31% for other molecules there and 41% on bare conducting compounds. Against the RPA on its own structures, on Cu, Ru, Mo and TiN, r²SCAN+rVV10 bound molecules more strongly by 0.42 eV on average (44%, in 38 cases), and atoms and radicals by 0.45 eV (12%, in 17). rev-vdW-DF2 did so by 21% and 13%. In 70 random cases, two searches that were at least as thorough as this one differed by over 0.05 eV in five (by up to 1.2 eV, or about 50%), and in a sixth only one of them found a minimum with the molecule whole. So a lower structure is missed in a few per cent or more. In 25 cases, 1.3 to 2 times the area moved the energy by 0.02 eV on average (1%), and 0.19 at most. On ten metallic faces two more held layers moved CO's and O's energies by 0.06 eV on average (2%), and by 0.13 at most. ", "adsorption_energy_eV": {"r²SCAN+rVV10": -2.52, "rev-vdW-DF2": -2.06, "vdW-DF2": -1.27}, "agreement": "The 3 functionals agree on the sign. They span 1.25 eV, or 50% of r²SCAN+rVV10's value.", "log10_of_the_desorption_rate_per_s": {"about": "Only an estimate, which takes the binding energy for the barrier. Its prefactor of 1e16 per second is assumed, and could be off by two or three powers of ten. Each 0.1 eV of error in the energy is about another, and r²SCAN+rVV10 mostly binds too strongly, so the true rate is probably higher, and may lie outside the range. A reaction may come first.", "150 °C": {"r²SCAN+rVV10": -14, "range_over_the_functionals": [-14, 1]}, "300 °C": {"r²SCAN+rVV10": -6, "range_over_the_functionals": [-6, 5]}}, "in_r²SCAN+rVV10": {"geometry": {"about": "A bond here is a distance within 0.4 Å of the sum of two covalent radii, or 0.3 Å with H.", "binding": "Its Hf is bonded to 1 O of the surface; 2 of its Cl are each bonded to 1 Ir of the surface.", "bonds_to_the_surface": {"adsorbate Hf (which had bonds to 4 Cl) to surface O (which had bonds to 3 Ir)": {"ang": [2.12], "bond_index_ICOBI": [0.54]}, "adsorbate Cl (which had bonds to 1 Hf) to surface Ir": {"ang": [2.44, 2.44], "bond_index_ICOBI": [0.32, 0.32]}}, "height_of_its_lowest_Cl_over_the_outermost_O_ang": 1.19, "its_most_changed_bonds_free_and_adsorbed_ang": {"Hf–Cl": [[2.3, 2.54], [2.3, 2.54], [2.3, 2.339], [2.3, 2.312]]}, "largest_move_in_the_slab_but_for_H_ang": {"O": 0.12}, "shortest_distance_to_its_periodic_images_ang": 5.81}, "parts_of_the_energy_eV": {"straining_the_slab": 0.33, "straining_the_adsorbate": 1.61, "between_its_periodic_images_without_the_slab": 0.0, "joining_the_two_in_those_shapes": -4.46}, "rVV10's_term_within_the_whole_eV": -0.81, "bader_charges_e": {"net_on_the_adsorbate's_atoms": 0.19, "at_its_closest_bonds_before_and_after": {"adsorbate Hf (which had bonds to 4 Cl)": [2.39, 2.43], "surface O (which had bonds to 3 Ir)": [-0.83, -1.03], "adsorbate Cl (which had bonds to 1 Hf)": [-0.6, -0.52], "surface Ir": [-0.06, 0.09]}}, "dipole_of_the_free_adsorbate_debye": 0.01, "work_function_clean_and_covered_eV": [5.76, 6.04], "d_band_centre_of_the_clean_site_from_the_fermi_level_eV": {"Ir": -2.27}, "vibrations": {"about": "Harmonic and unscaled. The slab is fixed but for atoms bonded to the adsorbate (unless 6.5 or more times as heavy as their partner), so some modes are partly the slab's. The zero-point change is with all of it fixed. The adsorbed list has only modes with over 12% of their kinetic energy on the adsorbate, so it may lack the Hf–O stretching against the surface, in which mostly the slab's lighter atom moves. Modes against the surface are rough, and those under 100 cm⁻¹ aren't listed.", "free_per_cm": [398, 396, 396, 383, 103, 103, 103, 103, 103], "adsorbed_per_cm": [377, 349, 250, 247, 237, 222, 130, 126, 121, 119, 111], "change_of_zero_point_energy_on_adsorption_eV": 0.02}, "other_relaxed_structures": [{"binding": "Its Hf is bonded to 1 Ir and 1 O of the surface; 3 of its Cl are each bonded to 1 Ir of the surface. Within the slab 2 Ir–O bonds opened.", "closest_bonds": ["adsorbate Hf (which had bonds to 4 Cl) to surface O (which had bonds to 3 Ir), 1.90 Å", "adsorbate Hf (which had bonds to 4 Cl) to surface Ir (which had 1 O among its neighbours), 2.77 Å"], "energy_from_the_same_zero_eV": -2.18}], "structure": {"about": "In Å, from the slab's nearest atom, with z along the outward normal.", "cell_ang": [[10.844, 0.0, 0.0], [-5.422, 9.391, 0.0], [0.0, 0.0, 29.0]], "adsorbate": ["Hf 1.34 0.78 1.44", "Cl 2.54 -1.44 1.12", "Cl 0.21 0.11 3.34", "Cl 3.28 1.90 2.12", "Cl 0.02 2.92 1.12"], "nearest_atoms_of_the_slab": ["O 0.00 0.00 0.00", "Ir 2.68 -1.56 -1.31", "Ir -0.01 3.10 -1.31", "Ir 1.42 0.82 -1.37", "O 5.42 -0.01 -0.10", "O 2.70 4.70 -0.10", "O -2.72 4.69 -0.11", "Ir -0.04 -1.64 -1.36", "Ir -1.43 0.79 -1.36", "Ir 4.04 0.82 -1.32", "Ir 2.73 3.09 -1.32", "Ir -2.74 3.06 -1.31", "Ir 1.29 -3.90 -1.32", "Ir 1.29 5.51 -1.31", "Ir 5.42 -1.63 -1.31", "Ir -1.31 5.50 -1.31"]}}, "as_the_other_functionals_relaxed_it": {"rev-vdW-DF2": {"lattice_longer_by_percent": 0.6, "bond_from_its_Hf_to_O_ang": 2.13}, "vdW-DF2": {"lattice_longer_by_percent": 4.0, "bond_from_its_Hf_to_O_ang": 2.14}}, "orbital_levels_from_the_vacuum_eV": {"about": "An empty level within 1.2 eV of the vacuum is left out.", "r²SCAN+rVV10": {"free_adsorbate": {"highest_filled": -8.66, "lowest_empty": -2.77}}}, "runs_below": "They are those on the slab with its adsorbate, and any that ran out of memory. The references' had like inputs, and are left out with their warnings. The first steps were stopped after six on purpose, which the DFT code can call a failure.", "run_times": ["relaxations with a learned potential, and not DFT (73 atoms): 19 s on one shared H100.", "search for poses with the learned potential PET-MAD-S 1.6.0 and D3 (73 atoms): 1,133 s on 16 vCPUs (AMD EPYC).", "r²SCAN+rVV10 first steps from several poses in the DFT code, 3 runs (73 atoms): 482 to 1,052 s each on 8 vCPUs (AMD EPYC).", "r²SCAN+rVV10 relaxation (73 atoms): 244 s on 8 vCPUs (AMD EPYC).", "r²SCAN+rVV10 forces at displaced structures, for vibrations, in the DFT code (73 atoms): 5,550 s on 8 vCPUs (AMD EPYC).", "run in the DFT code that needed more memory: 842 s on 8 vCPUs (AMD EPYC).", "r²SCAN+rVV10 single point (73 atoms): 475 s on 16 vCPUs (AMD EPYC).", "r²SCAN+rVV10 single point (73 atoms): 627 s on 8 vCPUs (AMD EPYC).", "rev-vdW-DF2 relaxation (73 atoms): 217 s on 8 vCPUs (AMD EPYC).", "rev-vdW-DF2 single point (73 atoms): 147 s on 8 vCPUs (AMD EPYC).", "vdW-DF2 relaxation (73 atoms): 381 s on 8 vCPUs (AMD EPYC).", "vdW-DF2 single point (73 atoms): 94 s on 16 vCPUs (AMD EPYC)."]}